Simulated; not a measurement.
{"formula": "KAlTe2", "space_group": "C2/c", "property": "spin–orbit splittings at the band edges", "method": {"name": "r²SCAN with spin–orbit coupling", "program": "dft", "known_error": "In our tests on 11 semiconductors with no atom heavier than tellurium, r²SCAN's split-off energies were typically 5% under the measured ones (in Carrier and Wei, arXiv:cond-mat/0403409), while its gaps are usually too narrow, and its spin splittings have had only one test against measurement (Sakano et al., arXiv:1205.3005)."}, "notes": ["The bands, and so the gap, were made self-consistent with spin–orbit coupling, with no atom moved.", "The crystal has an inversion, which with time reversal keeps every level twofold, so no band's spins are split.", "The remaining notes are on the crystal's structure and ground state.", "A real form can lie above another if it is made at high pressure or temperature. DFT can also misrank two forms, as r²SCAN puts rutile above anatase, and hcp Co above bcc.", "The gap in r²SCAN+rVV10 is typically 20 to 30% too narrow, by our tests."], "caution": "The crystal's structure or ground state is in some doubt; see the notes after the results.", "values": {"r²SCAN_gap_without_the_coupling_eV": 2.51, "r²SCAN_gap_with_the_coupling_eV": 2.46, "valence_top_at": "Γ", "conduction_bottom_at": "Γ", "valence_spin_splitting_meV": 0, "valence_spin_splitting_coefficient_α_eV_Å": 0, "conduction_spin_splitting_meV": 0, "conduction_spin_splitting_coefficient_α_eV_Å": 0}, "structure": {"cell": {"a": 11.81, "b": 11.813, "c": 16.384, "beta": 100.34}, "sites": [["K", "8f", 0.0343, 0.1864, 0.3884], ["K", "8f", 0.2174, 0.4373, 0.1177], ["Al", "8f", 0.101, 0.1892, 0.6597], ["Al", "8f", 0.1461, 0.4364, 0.8397], ["Te", "4e", 0, 0.4277, 0.25], ["Te", "4e", 0, 0.9463, 0.25], ["Te", "8f", 0.0479, 0.3129, 0.9399], ["Te", "8f", 0.2032, 0.0622, 0.5627], ["Te", "8f", 0.2407, 0.1873, 0.2503]], "relaxed_in": "r²SCAN+rVV10", "starting_structure": "a calculated one from the Materials Project"}, "ground_state": {"method": "r²SCAN+rVV10", "program": "dft", "energy_above_hull_meV_per_atom": 10, "magnetic_order": "none"}, "notes_on_the_results": {"notes": ["Without the coupling, neither edge is a threefold level that lies clear of the other bands, so no split-off energy is given.", "The remaining notes are on the crystal's structure and ground state.", "The crystal lies 10 meV per atom above another structure of this formula, one from the Materials Project in space group I4/mcm."]}, "run_times": {"this_property": ["r²SCAN single point (32 atoms, 12 k-points): 51 s on 4 vCPUs (Intel Xeon).", "r²SCAN single point (32 atoms, 48 k-points): 23 s on 16 vCPUs (Intel Xeon).", "r²SCAN single point with band energies, 2 runs (32 atoms, 12 k-points): 21 s (bands at 12 k-points) and 66 s (bands at 32 k-points) on 16 vCPUs (Intel Xeon).", "r²SCAN+SOC single point with band energies (32 atoms, 12 k-points, with a search for the band edges over many further k-points): 43 s on 16 vCPUs (Intel Xeon).", "Together these used 44 vCPU-minutes."]}}